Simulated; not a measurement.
{"material": "amorphous SiO₂/largely crystalline HfO₂ with an oxide layer of 75% Be and 25% Ti", "family": "dipole layers between amorphous silica and largely crystalline hafnia", "design": {"dopant": "Ti", "codopant": "Be", "share": 75}, "added_cations_1e14_per_cm2": {"Be": 5.44, "Ti": 1.81}, "method": "Learned potentials made this structure. NEP89 quenched the two films, and PET-MAD relaxed them, and then, with every mass set to 25 u, melted the middle of the stack at 5000 K, held it at 3200 K for 4.5 ps, cooled it to 1400 K in 9 ps and then to 100 K, and relaxed it. r²SCAN at 500 eV (PAW, Γ point, dipole correction) then relaxed it for up to 12 steps, towards 0.12 eV/Å. Atoms tagged 0 stayed where the potentials put them, and those tagged 2 moved as one body. The undoped stacks' and crystalline oxides' values were calculated beforehand in the DFT code, with the same PAW files. A threshold shift is the vacuum step of a blank, which is the same stack with a layer of HfO₂, less this stack's.", "check_against_measurements": "This method missed its check: for six elements, differences between mean shifts were 0.32 V off, where 0.25 was allowed and predicting no change gives 0.44. That supports a large change's direction, and not its size. The other quantities are unchecked. No measured shift was compared for Be. Measured with Ti alone, in other stacks: about +0.25 V for 1 nm of its oxide (Maeng et al., Applied Physics Letters 96, 082905, 2010).", "limits": "There is no silicon channel, gate metal or fixed charge, and the layer was put at the interface by hand. The potentials have no explicit long-range electrostatics. PET-MAD's energies favour large dipoles more than r²SCAN's do, so it probably exaggerates differences between layers. The slab's free faces can set its gap. The melt's height is fixed by an assumed volume for each oxide, which the added thickness mostly repeats.", "note": "This is one small glass. Its step scatters from glass to glass by 0.6 to 1.2 V, depending on the layer, so only the mean of many is a prediction. A state's shares are as the DFT code divides it among the atoms, and another division would give other shares.", "zero_of_the_shifts": "The blank only adds HfO₂ to HfO₂, which should shift nothing, yet its vacuum step lies 0.26 ± 0.05 V from that of the stack with no layer, for an unknown cause. So the zero of these shifts is unsure by about that much, and those from the blank were mostly more negative than the measured ones.", "threshold_shift_of_all_cells_V": {"mean": 0.125, "standard_error": 0.074, "cells": 128, "mean_from_the_stack_with_no_layer": 0.389}, "r2SCAN": {"vacuum_step_hafnia_less_silica_eV": -0.765, "slab_gap_eV": 3.725, "highest_filled_state_shares": {"O": 0.94, "Si": 0.0, "Hf": 0.05, "Ti": 0.0, "Be": 0.01}, "lowest_empty_state_shares": {"O": 0.23, "Si": 0.0, "Hf": 0.07, "Ti": 0.68, "Be": 0.01}, "threshold_shift_V": -0.031, "largest_force_left_eV_per_angstrom": 0.111, "dopants": {"Be": {"effective_coordination_number": 3.01, "oxygen_bond_angstrom": 1.574, "share_of_its_oxygens_on_Si": 0.21, "share_of_its_oxygens_on_Hf": 0.64}, "Ti": {"effective_coordination_number": 4.1, "oxygen_bond_angstrom": 1.856, "share_of_its_oxygens_on_Si": 0.22, "share_of_its_oxygens_on_Hf": 0.67}}, "Si_O_Si_bridges": 43, "oxygens_on_one_Si": 10, "O_O_bonds": 0}, "structure_from_the_learned_potentials": {"cell_angstrom": [10.5, 10.5, 28.0], "elements": "O Si O O Si O O O Si O O O Si Si O O Si O O Si Si Si O O O O O O O Si Si O O Si O Si Si O Si O O O O O O O Si O O Si O Si O Si O Si O O O Si O O O Si O O Si Si O O O O O O Hf O O Hf O Hf O Hf O O Hf O O O O O O Hf O O Hf Hf O O Hf O Hf O O O O O O Hf Hf Hf O Hf O Hf Hf O Hf O O O O Hf O O O Hf Hf O O Hf O O O Hf O O Hf O O O Hf O O O Ti Be O O Be O Be O Be Ti O O O O Be O O Be", "tags": "111010011110011110000000011011011100110100001000111110100110100100001011222122221211212122112121111122112111112221121122112212211222121112221221111111111111111111", "positions_angstrom": [[2.914, 8.02, 12.545], [2.75, 8.186, 10.951], [6.007, 6.218, 9.169], [5.727, 4.44, 7.364], [3.646, 7.639, 13.934], [9.86, 3.636, 5.965], [4.069, 10.345, 7.703], [7.96, 7.754, 10.621], [4.754, 3.976, 12.669], [6.782, 3.802, 9.728], [5.344, 10.186, 14.468], [3.89, 1.062, 5.361], [5.192, 7.603, 6.149], [6.216, 2.446, 10.431], [0.877, 4.804, 10.037], [3.278, 5.66, 9.06], [1.689, 5.979, 9.268], [2.062, 2.992, 5.714], [9.553, 6.292, 6.123], [6.739, 4.906, 8.522], [4.602, 10.347, 6.158], [10.162, 10.208, 6.591], [0.714, 2.523, 7.901], [4.682, 3.587, 5.277], [3.867, 2.398, 7.619], [7.644, 6.649, 13.031], [5.137, 2.864, 11.566], [0.279, 1.008, 5.793], [9.004, 2.044, 9.663], [8.527, 8.733, 9.448], [3.622, 2.554, 6.0], [3.41, 4.748, 12.148], [4.484, 3.557, 14.18], [8.736, 7.141, 11.92], [6.201, 0.14, 6.326], [4.479, 6.776, 8.992], [2.324, 5.109, 13.31], [2.228, 9.664, 10.708], [4.22, 1.172, 8.645], [3.295, 1.308, 9.926], [7.399, 4.626, 5.389], [4.439, 8.884, 5.451], [8.222, 4.952, 7.836], [5.248, 6.187, 5.354], [5.69, 1.456, 9.254], [1.017, 6.368, 7.83], [5.783, 4.693, 5.772], [9.318, 7.638, 8.458], [9.313, 5.7, 11.43], [0.189, 4.84, 11.53], [2.098, 1.243, 12.364], [2.115, 0.754, 10.85], [0.758, 1.267, 10.181], [8.778, 4.847, 6.289], [8.994, 9.98, 10.423], [7.301, 9.563, 6.828], [8.658, 9.953, 6.05], [0.022, 3.385, 12.158], [5.258, 7.667, 13.608], [10.303, 7.266, 7.214], [7.245, 1.52, 11.301], [10.142, 0.188, 8.145], [4.367, 7.405, 7.519], [8.728, 1.01, 10.928], [7.586, 9.566, 8.431], [0.325, 8.695, 6.56], [10.347, 1.604, 8.912], [0.586, 2.57, 6.285], [9.533, 0.96, 12.368], [6.732, 8.081, 6.426], [1.615, 7.266, 10.261], [4.168, 7.847, 10.187], [8.798, 9.394, 20.709], [5.298, 6.671, 20.908], [1.799, 8.145, 22.294], [7.942, 2.655, 17.506], [3.54, 1.75, 22.718], [0.045, 0.309, 21.188], [5.292, 4.142, 20.711], [0.045, 5.558, 21.195], [9.28, 7.592, 17.796], [5.3, 8.145, 22.298], [8.492, 4.974, 16.682], [3.798, 8.064, 18.442], [7.046, 0.307, 21.195], [1.476, 7.4, 17.847], [7.044, 1.747, 22.723], [5.352, 3.273, 18.002], [0.048, 9.44, 22.661], [1.796, 6.671, 20.906], [3.068, 6.149, 14.34], [8.823, 4.084, 18.535], [1.795, 1.421, 20.902], [3.352, 8.502, 15.243], [8.792, 2.894, 22.299], [2.014, 9.255, 18.621], [5.189, 10.264, 17.023], [7.092, 1.742, 15.365], [8.741, 9.478, 18.479], [6.854, 7.876, 15.681], [1.793, 2.893, 22.295], [7.052, 9.441, 22.671], [2.297, 4.796, 16.75], [6.983, 0.263, 18.958], [3.548, 7.001, 22.718], [1.809, 3.801, 14.127], [3.279, 5.317, 19.051], [3.112, 3.154, 15.672], [0.412, 1.155, 16.848], [3.372, 6.399, 17.419], [0.045, 1.746, 22.719], [3.546, 5.558, 21.193], [8.797, 6.671, 20.907], [0.68, 2.016, 13.533], [1.685, 3.915, 18.542], [8.795, 1.424, 20.906], [6.154, 1.674, 17.298], [1.92, 10.221, 16.896], [3.55, 9.443, 22.669], [0.05, 6.998, 22.722], [0.165, 10.26, 19.014], [3.678, 0.021, 15.624], [5.304, 9.392, 20.713], [5.296, 1.42, 20.909], [7.123, 5.239, 18.994], [8.799, 8.145, 22.296], [7.045, 5.556, 21.196], [0.045, 5.381, 18.882], [1.068, 5.759, 12.561], [3.545, 0.307, 21.192], [7.036, 4.189, 22.672], [1.802, 9.392, 20.708], [10.438, 2.784, 18.337], [5.292, 2.895, 22.297], [6.978, 8.18, 18.521], [2.153, 1.466, 15.04], [5.33, 9.304, 18.699], [8.787, 4.144, 20.714], [7.05, 6.997, 22.723], [1.793, 4.142, 20.712], [7.331, 6.736, 17.124], [0.038, 4.189, 22.668], [3.541, 4.192, 22.669], [0.052, 0.107, 14.528], [9.367, 9.872, 13.454], [6.672, 0.496, 14.52], [5.357, 5.9, 17.277], [8.086, 4.041, 14.064], [0.08, 6.803, 18.082], [5.969, 5.097, 12.66], [6.099, 6.619, 12.959], [4.514, 1.816, 16.041], [5.728, 4.693, 18.356], [8.362, 3.201, 15.586], [10.072, 2.515, 15.421], [9.196, 0.113, 16.979], [7.655, 9.849, 13.998], [9.695, 8.232, 12.631], [7.473, 5.047, 13.171], [2.209, 2.366, 17.467], [3.562, 10.495, 19.163], [6.265, 8.791, 14.543]]}, "structure_after_r2SCAN": {"cell_angstrom": [10.5, 10.5, 28.0], "elements": "O Si O O Si O O O Si O O O Si Si O O Si O O Si Si Si O O O O O O O Si Si O O Si O Si Si O Si O O O O O O O Si O O Si O Si O Si O Si O O O Si O O O Si O O Si Si O O O O O O Hf O O Hf O Hf O Hf O O Hf O O O O O O Hf O O Hf Hf O O Hf O Hf O O O O O O Hf Hf Hf O Hf O Hf Hf O Hf O O O O Hf O O O Hf Hf O O Hf O O O Hf O O Hf O O O Hf O O O Ti Be O O Be O Be O Be Ti O O O O Be O O Be", "tags": "111010011110011110000000011011011100110100001000111110100110100100001011222122221211212122112121111122112111112221121122112212211222121112221221111111111111111111", "positions_angstrom": [[2.875, 8.012, 12.539], [2.728, 8.161, 10.94], [6.008, 6.216, 9.168], [5.727, 4.44, 7.364], [3.653, 7.538, 13.874], [9.86, 3.636, 5.965], [4.069, 10.345, 7.703], [7.93, 7.72, 10.591], [4.716, 3.898, 12.603], [6.777, 3.788, 9.717], [5.341, 10.057, 14.343], [3.89, 1.062, 5.361], [5.192, 7.603, 6.149], [6.212, 2.42, 10.396], [0.923, 4.737, 9.988], [3.294, 5.646, 9.036], [1.704, 5.948, 9.251], [2.062, 2.992, 5.714], [9.553, 6.292, 6.123], [6.739, 4.906, 8.522], [4.602, 10.347, 6.158], [10.162, 10.208, 6.591], [0.714, 2.523, 7.901], [4.682, 3.587, 5.277], [3.867, 2.398, 7.619], [7.651, 6.514, 12.933], [5.094, 2.79, 11.5], [0.279, 1.008, 5.793], [8.996, 2.029, 9.652], [8.513, 8.714, 9.444], [3.622, 2.554, 6.0], [3.369, 4.658, 12.079], [4.462, 3.478, 14.11], [8.739, 7.045, 11.84], [6.201, 0.14, 6.326], [4.479, 6.776, 8.992], [2.296, 5.013, 13.254], [2.198, 9.63, 10.66], [4.22, 1.172, 8.645], [3.303, 1.284, 9.926], [7.399, 4.626, 5.389], [4.439, 8.884, 5.451], [8.222, 4.952, 7.836], [5.248, 6.187, 5.354], [5.71, 1.437, 9.206], [1.017, 6.368, 7.83], [5.783, 4.693, 5.772], [9.318, 7.638, 8.458], [9.331, 5.64, 11.281], [0.192, 4.771, 11.46], [2.106, 1.18, 12.351], [2.114, 0.719, 10.83], [0.759, 1.25, 10.171], [8.778, 4.847, 6.289], [8.978, 9.953, 10.436], [7.301, 9.563, 6.828], [8.658, 9.953, 6.05], [0.013, 3.318, 12.08], [5.25, 7.558, 13.488], [10.303, 7.266, 7.214], [7.232, 1.504, 11.282], [10.142, 0.188, 8.145], [4.367, 7.405, 7.519], [8.714, 0.996, 10.914], [7.586, 9.566, 8.431], [0.325, 8.695, 6.56], [10.347, 1.604, 8.912], [0.586, 2.57, 6.285], [9.525, 0.939, 12.34], [6.732, 8.081, 6.426], [1.61, 7.218, 10.26], [4.156, 7.831, 10.192], [8.821, 9.249, 20.583], [5.321, 6.527, 20.782], [1.822, 8.001, 22.168], [7.947, 2.519, 17.393], [3.563, 1.605, 22.592], [0.068, 0.164, 21.062], [5.314, 3.997, 20.585], [0.068, 5.413, 21.069], [9.302, 7.458, 17.666], [5.323, 8.0, 22.172], [8.509, 4.832, 16.556], [3.818, 7.932, 18.303], [7.069, 0.163, 21.069], [1.49, 7.26, 17.734], [7.067, 1.602, 22.597], [5.359, 3.162, 17.857], [0.071, 9.296, 22.535], [1.819, 6.526, 20.78], [3.07, 6.05, 14.262], [8.838, 3.954, 18.415], [1.818, 1.277, 20.776], [3.415, 8.345, 15.229], [8.815, 2.749, 22.173], [2.039, 9.112, 18.503], [5.193, 10.134, 16.9], [7.083, 1.603, 15.255], [8.756, 9.343, 18.35], [6.867, 7.743, 15.537], [1.816, 2.748, 22.169], [7.074, 9.296, 22.545], [2.296, 4.672, 16.648], [7.0, 0.122, 18.827], [3.571, 6.856, 22.592], [1.79, 3.707, 14.069], [3.306, 5.203, 18.921], [3.108, 3.028, 15.6], [0.427, 1.025, 16.787], [3.388, 6.277, 17.282], [0.068, 1.602, 22.593], [3.569, 5.413, 21.067], [8.82, 6.527, 20.781], [0.65, 1.944, 13.48], [1.707, 3.799, 18.438], [8.818, 1.28, 20.78], [6.15, 1.548, 17.18], [1.934, 10.089, 16.791], [3.573, 9.299, 22.543], [0.072, 6.854, 22.596], [0.187, 10.143, 18.882], [3.683, -0.096, 15.525], [5.326, 9.247, 20.587], [5.319, 1.276, 20.783], [7.136, 5.106, 18.862], [8.822, 8.0, 22.17], [7.068, 5.412, 21.07], [0.051, 5.255, 18.753], [1.042, 5.682, 12.524], [3.568, 0.163, 21.066], [7.059, 4.045, 22.546], [1.825, 9.248, 20.582], [10.454, 2.658, 18.217], [5.315, 2.751, 22.171], [6.989, 8.045, 18.368], [2.107, 1.369, 14.996], [5.344, 9.169, 18.575], [8.81, 3.999, 20.588], [7.073, 6.853, 22.597], [1.816, 3.998, 20.586], [7.352, 6.609, 16.983], [0.061, 4.045, 22.542], [3.564, 4.048, 22.543], [0.071, -0.039, 14.407], [9.384, 9.768, 13.331], [6.67, 0.369, 14.393], [5.381, 5.773, 17.136], [8.067, 3.9, 13.948], [0.095, 6.661, 17.94], [5.939, 5.002, 12.586], [6.105, 6.514, 12.863], [4.516, 1.681, 15.909], [5.755, 4.579, 18.195], [8.35, 3.066, 15.486], [10.056, 2.382, 15.337], [9.213, -0.019, 16.857], [7.667, 9.744, 13.876], [9.723, 8.105, 12.548], [7.44, 4.926, 13.098], [2.253, 2.236, 17.412], [3.586, 10.353, 19.035], [6.256, 8.672, 14.426]]}, "run_times": ["melt and quench of 2 cells with the learned potential PET-MAD, 64 runs (162 atoms): 3,351 to 7,059 s each on 4 vCPUs (AMD EPYC).", "r²SCAN relaxation, 128 runs (162 atoms): 124 to 1,234 s each on 16 vCPUs (AMD EPYC, Intel Xeon).", "HSE06 single point, 4 runs (162 atoms): 381 to 1,154 s each on 16 vCPUs (AMD EPYC, Intel Xeon)."]}